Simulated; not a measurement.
{"formula": "Cu2CdGeS4", "space_group": "Pmn2_1", "property": "orbital make-up of the electronic states", "method": {"name": "r²SCAN, with Löwdin's projections of the states", "program": "our DFT code", "known_error": "In our tests on 61 crystals, our DFT code and VASP agreed within 0.05 eV on a centre and 1 point on a share nine times in ten, but another choice of orbitals often changes a share by 10 to 60% of itself, and typically moves a centre by 0.1 eV, or by 0.3 for an early metal's d and 0.7 for a metal's p."}, "notes": ["Our DFT code projects the states on free atoms' orbitals, made orthogonal by Löwdin's method, and our own script averages over energy, so counts and shares are approximate.", "A shell's centre is the mean energy of the middle 80% of its filled states, over all its element's atoms, and its marks are the means around their 10% and 90% points. Its count includes its share of the bonds, so a formally empty shell has one too.", "In our tests against measurement (in arXiv:1505.05245 and arXiv:2007.11150), r²SCAN put the d states of Zn and Cd 1.6 to 3.2 eV too high.", "Energies are from the valence-band top, and states are counted down to −12 eV, or −17 for Cd 4d, Ge 4s, Ge 4p and S 3p. A shell may have gaps between its marks, so its centre is a mean and needn't be a level. Weight in a distant band can pull a mark far out, and the centre too.", "The shares of the highest filled and the lowest empty state are means over any states that are degenerate with them. Those within 0.3 eV can differ, since a flatter band nearby can outweigh that state.", "The remaining notes are on the crystal's structure and ground state.", "r²SCAN puts Cu's and Ag's filled d levels too high, so such a compound's gap is typically 0.6 to 1.1 eV too narrow, and can close."], "caution": "Some of these results are doubtful; see the notes after them.", "values": {"filled_shells": {"Cu 3d": {"electrons_per_atom": 9.8, "centre_eV": -1.82, "lower_mark_eV": -3.9, "upper_mark_eV": -0.7}, "Cd 4d": {"electrons_per_atom": 10.0, "centre_eV": -9.01, "lower_mark_eV": -9.3, "upper_mark_eV": -8.4}, "Ge 4s": {"electrons_per_atom": 1.2, "centre_eV": -10.97, "lower_mark_eV": -15.3, "upper_mark_eV": -6.0}, "Ge 4p": {"electrons_per_atom": 2.2, "centre_eV": null, "lower_mark_eV": null, "upper_mark_eV": -2.6}, "S 3p": {"electrons_per_atom": 4.8, "centre_eV": -4.11, "lower_mark_eV": -6.7, "upper_mark_eV": -1.1}}, "shares_within_0.3_eV_of_the_valence_band_top_percent": {"Cu 3d": 52, "S 3p": 44, "Ge 4p": 1, "the rest": 3}, "shares_within_0.3_eV_of_the_conduction_band_bottom_percent": {"S 3p": 25, "Ge 4s": 16, "Cu 3d": 4, "the rest": 55}, "shares_of_the_highest_filled_state_percent": {"Cu 3d": 50, "S 3p": 48, "the rest": 2}, "shares_of_the_lowest_empty_state_percent": {"S 3p": 17, "Ge 4s": 17, "Cu 3d": 2, "the rest": 64}}, "structure": {"cell": {"a": 7.698, "b": 6.536, "c": 6.294}, "sites": [["Cu", "4b", 0.2492, 0.172, 0], ["Cd", "2a", 0, 0.3423, 0.4983], ["Ge", "2a", 0, 0.6776, 0.9958], ["S", "2a", 0, 0.3451, 0.9027], ["S", "2a", 0, 0.7047, 0.3523], ["S", "4b", 0.2304, 0.8449, 0.8629]], "relaxed_in": "r²SCAN", "starting_structure": "a measured one from the Crystallography Open Database"}, "ground_state": {"method": "r²SCAN", "program": "our DFT code", "energy_above_hull_meV_per_atom": 0, "magnetic_order": "none"}, "notes_on_the_results": {"notes": ["Part of Ge 4p lies far down, among the s bands, which pull its lower mark down to −14.1 eV, and can pull its centre too, which comes out at −7.40 eV, so neither is given as a value.", "The rest of the states lies in shells that aren't named, such as most elements' outer s, or in no orbital, as between the atoms. At the conduction-band bottom it is so large that the named shells are a poor description. Most metals' empty p shells aren't projected on, so their neighbours' counts and shares take in part of that weight."]}, "run_times": {"this_property": ["Our DFT code, r²SCAN single point with density of states (16 atoms, 100 k-points, 648-point k-mesh for the density of states): 49 s on 16 vCPUs (AMD EPYC)."]}}